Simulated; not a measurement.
{"formula": "K2MnU2S6", "space_group": "C2/m", "property": "band gap", "method": {"name": "HSE06, without phonons or spin–orbit coupling", "program": "dft", "known_error": "We have no test on such magnets, and in our tests on four magnetic dioxides of actinides HSE06 missed the measured gap by 0.3 eV on average."}, "notes": ["The least direct gap is taken within one spin.", "HSE06's band edges were sought on its k-mesh, at points where the ground state's bands lie at or near their edges, and where its own levels pointed to a narrower gap. So a place that symmetry doesn't fix is usually taken from those bands, and is only rough.", "HSE06 can hold up moments and open a false gap in a compound that is really a metal, as many with one d electron or a mixed valence are.", "HSE06 with spin–orbit coupling isn't set up here for magnets.", "Spin–orbit coupling, which is left out, splits a partly filled f shell, and may change this gap markedly.", "Coordinates of k are in the reciprocal axes of the conventional cell.", "The remaining notes are on the crystal's structure and ground state.", "A partly filled 5f shell has several states in r²SCAN, and a calculation can end in one that is up to 0.1 eV per atom above the lowest, with another gap and another ranking of the magnetic orders.", "The ground state's moments on uranium are the spins alone, without the orbital moments that spin–orbit coupling brings. The real moments on uranium, and their order, may be quite different, or they may vanish.", "r²SCAN puts the filled 5f levels of uranium too high and the empty ones too low, which can close a gap, and then makes its magnetic order unreliable.", "r²SCAN+rVV10 can give a metal moments that are too large, or that the real one lacks, and can choose the wrong order."], "caution": "The crystal's structure or ground state is in some doubt; see the notes after the results.", "structure": {"cell": {"a": 6.796, "b": 11.802, "c": 7.718, "beta": 106.79}, "sites": [["K", "4g", 0, 0.1635, 0], ["Mn", "2c", 0, 0, 0.5], ["U", "4h", 0, 0.3345, 0.5], ["S", "4i", 0.2587, 0, 0.3083], ["S", "8j", 0.2296, 0.167, 0.6975]], "relaxed_in": "r²SCAN+rVV10", "starting_structure": "a calculated one from the Alexandria database"}, "values": {"band_gap_eV": 2.09, "gap_type": "indirect", "valence_top_at": "Γ", "conduction_bottom_at": "near k = (0.5, 0, −0.5)", "least_direct_gap_eV": 2.13, "least_direct_gap_at": "Γ", "band_gap_with_spin_orbit_eV": null}, "ground_state": {"method": "r²SCAN+rVV10", "program": "dft", "energy_above_hull_meV_per_atom": 39, "band_gap_eV": 0.0, "band_gap_with_spin_orbit_eV": 0.0, "magnetic_order": "ferromagnetic", "kind_of_order_is_decided_in_this_method": false}, "notes_on_the_results": {"notes": ["Both edges belong to the majority spin.", "The structure was relaxed as a metal's, since r²SCAN+rVV10 leaves it no gap.", "The remaining notes are on the crystal's structure and ground state.", "The magnetic order is undecided, since the lowest states are too close to rank with confidence.", "The ground state's bands, in r²SCAN+rVV10, touch or overlap only slightly, and that functional can close a real gap."]}, "run_times": {"this_property": ["HSE06 single point with band energies, with its SCF unconverged, 2 runs (11 atoms, 4×4×4 k-mesh, bands at 2 k-points, spin-polarised): 1.7 to 3.1 min each on 16 vCPUs (Intel Xeon).", "PBEsol+U single point, 3 runs (11 atoms, 12 k-points, spin-polarised): 30 s to 2.2 min each on 4 vCPUs (Intel Xeon), summing to 3.6 min.", "PBEsol+U search for the lowest filling of the orbitals (11 atoms, 12 k-points, spin-polarised, light settings): 5.1 min on 4 vCPUs (Intel Xeon).", "HSE06 single point with band energies (11 atoms, 4×4×4 k-mesh, bands at 2 k-points, spin-polarised): 11 min on 32 vCPUs (Intel Xeon).", "Together these used 7.9 vCPU-hours."]}}